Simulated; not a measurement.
{"formula": "Ti4Nb4Rh", "space_group": "I4/mmm", "property": "optical response and colour of a metal", "method": {"name": "r²SCAN", "program": "dft", "known_error": "In our tests on 21 metals, its reflectance near 633 nm missed the measured one by 4 percentage points in the median, but by 19 to 28 in copper, TiN and AuAl₂, and in an earlier test by 38 in VN."}, "notes": ["The spectrum is that of independent particles, without local fields or spin–orbit coupling. The free electrons' damping isn't calculated, but taken as 0.1 eV. The transitions between bands are smeared by 0.1 eV, and their lifetimes, which would smooth peaks and dips, are left out.", "A reflectance is a flat surface's at normal incidence, and the colour is that of its mirror reflection in daylight. They and ε are means over polarisations. The film is free-standing and has that mean ε, and the sunlight is AM1.5G. The sphere is far smaller than the wavelength, and a value for a range is a mean over photon energy.", "The lowest plasmon is taken as the first energy at which ε₁ rises through zero with an ε₂ under 2, or under 5 if that zero is sharp. The strongest peak of energy loss can lie far higher. Over 8 eV ε₁ often grazes zero, so the plasmon can be many eV wide, and another zero could have counted. Its energy hasn't been tested against measurement."], "structure": {"cell": {"a": 9.726, "c": 3.203}, "sites": [["Ti", "8h", 0.3412, 0.3412, 0], ["Nb", "8i", 0.3337, 0, 0], ["Rh", "2a", 0, 0, 0]], "relaxed_in": "r²SCAN", "starting_structure": "a calculated one from the Alexandria database"}, "values": {"unscreened_plasma_energy_of_free_electrons_eV": 3.89, "least_unscreened_plasma_energy_over_polarisations_eV": 3.04, "polarisation_of_plasmon_and_onset": "along c", "lowest_plasmon_eV": 10.36, "interband_onset_eV": null, "reflectance_percent": {"450 nm": 55, "550 nm": 59, "633 nm": 64, "650 nm": 64}, "permittivity_at_633_nm": {"ε1": -7.6, "ε2": 26}, "interband_ε2": {"0.5 eV": 123, "0.75 eV": 82, "1 eV": 51, "1.25 eV": 41, "1.5 eV": 39, "2 eV": 26, "3 eV": 18, "5 eV": 11}, "plasmonic_quality_−ε1/ε2_at_633_nm": 0.29, "colour_CIELAB": {"L*": 82, "a*": 2, "b*": 4, "C*": 4}, "sunlight_absorbed_by_an_opaque_piece_percent": 34, "daylight_through_a_10_nm_film_percent": 18, "width_of_hyperbolic_range_eV": 0.0, "absorption_of_a_small_sphere_in_water_um2_per_um3": {"400 to 700 nm": 12, "700 to 1350 nm": 3.5}, "mean_interband_ε2_from_800_to_2500_nm": 62}, "ground_state": {"method": "r²SCAN", "program": "dft", "energy_above_hull_meV_per_atom": 40, "magnetic_order": "none"}, "notes_on_the_results": {"notes": ["The free electrons' plasma energy is 3.89 eV (3.0 across c and 5.2 along c). The plasmon is given for light polarised along c, where the crystal conducts best. With the transitions between bands, the lowest plasmon lies at 10.36 eV, where that polarisation's ε₁ rises through zero and ε₂, with the free electrons' part, is 1.2.", "For light polarised along c, the ε₂ of the transitions between bands is already over 1 at 0.3 eV, the lowest energy that is looked at, so no onset is given. A clear window, in which it stays under 1 just above the plasmon, is looked for only where the plasmon lies under 5 eV.", "At 633 nm, depending on the polarisation, it reflects 63% across c and 65% along c, a contrast of 2 points.", "The absorption of a small sphere of it in water has no strong, clear peak between 0.5 and 5 eV, but rises to 43 μm² per μm³ by 5 eV. The sphere's plasmon needs ε₁ near −3.5 and a small ε₂."]}, "run_times": {"this_property": ["r²SCAN single point with independent-particle optics (9 atoms, 648 k-points, 153 bands, k·p interpolation between the k-points): 2.2 min on 4 vCPUs (AMD EPYC)."]}}